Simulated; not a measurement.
{"formula": "YbRe2", "space_group": "P6_3/mmc", "property": "electric field gradients and quadrupole couplings", "method": {"name": "r²SCAN", "program": "dft", "known_error": "In our tests on 74 crystals, none a known magnet or with a U, 83 quadrupole couplings lay typically 10% from the measured ones, but small ones can be far off, and in four salts with nearly degenerate d orbitals Fe's Mössbauer splittings were mostly 1.6 to 3 times too large."}, "notes": ["The gradients are for atoms at rest. Vzz is the tensor's principal value of largest size. A coupling is the size of eQVzz/h, for the isotope's tabulated quadrupole moment Q (Stone, IAEA, INDC(NDS)-0833, 2021). A site's number counts its element's sites in the structure's order. The gradients are calculated with harder PAW data than usual, which can change the gradients at elements other than Re by about a tenth.", "Spin–orbit coupling is left out, which can move the gradients at and beside Yb and Re. In our tests it moved some heavy elements' by next to nothing, and Bi's in Bi₂Se₃ by over half.", "The gradients are those of the magnetic state, whose order, uneven filling of the orbitals or slight distortion can give a site a gradient or an asymmetry that the structure's symmetry forbids. Where it makes a site's atoms differ, the largest is given. An NQR line leaves out the hyperfine field of that order, which would split it.", "The remaining notes are on the crystal's structure and ground state.", "r²SCAN binds trivalent Yb too weakly, by about 0.6 eV for each Yb atom beyond its usual error, and divalent YbCl₂ by 0.4, in our tests against measurement. It also puts Yb's filled 4f levels too high, which narrows the gap of a compound of divalent Yb or closes it."], "caution": "The crystal's structure or ground state is in some doubt; see the notes after the results.", "structure": {"cell": {"a": 5.362, "c": 8.69}, "sites": [["Yb", "4f", "1/3", "2/3", 0.0623], ["Re", "2a", 0, 0, 0], ["Re", "6h", 0.8289, 0.6578, 0.25]], "relaxed_in": "r²SCAN", "starting_structure": "a calculated one from the Materials Project"}, "values": {"sites": {"Yb": {"Vzz_1e21_V_per_m2": null}, "Re1": {"Vzz_1e21_V_per_m2": -31.6, "asymmetry": 0.0, "Vzz_axis": "along c", "isotope": "187Re", "quadrupole_coupling_size_MHz": 1481, "highest_NQR_line_MHz": 444}, "Re2": {"Vzz_1e21_V_per_m2": -20.6, "asymmetry": 0.27, "Vzz_axis": "at right angles to c", "isotope": "187Re", "quadrupole_coupling_size_MHz": 965, "highest_NQR_line_MHz": 285}}}, "ground_state": {"method": "r²SCAN", "program": "dft", "energy_above_hull_meV_per_atom": 0, "magnetic_order": "antiferromagnetic", "kind_of_order_is_decided_in_this_method": false}, "notes_on_the_results": {"notes": ["In 10²¹ V/m², Vzz comes out as +2.25 (asymmetry 0.00) at Yb. That isn't given as a value, since the f shell may be partly filled, and this calculation can't be relied on for which of its orbitals are filled.", "By Löwdin's projections, Re1's d orbitals hold 5.92 electrons, and dxy + dx²−y² − (dxz + dyz)/2 − dz² is +0.08, with z along the axis of Vzz; Re2's d orbitals hold 5.92 electrons, and dxy + dx²−y² − (dxz + dyz)/2 − dz² is +0.11, with z along the axis of Vzz. These counts move charge from anions to cations, so they compare only between sites with like neighbours, and to about 0.03 electron. A positive imbalance makes Vzz more positive, but uneven p orbitals, which aren't counted, often outweigh it.", "The remaining notes are on the crystal's structure and ground state.", "The magnetic order is undecided, since the lowest states are too close to rank with confidence. Only some starts reach its moments, and DFT often gives such a metal moments that the real one lacks, so this one's may not be real.", "Spin–orbit coupling takes the ground state's density of states at the Fermi level from 1.16 to 1.84 per eV per atom. So large a change may come from a sharp peak, and is then unreliable."]}, "run_times": {"this_property": ["r²SCAN single point with electric field gradients, 2 runs (12 atoms, spin-polarised, 800 eV cutoff): 3.8 min (486 k-points) and 13 min (1,152 k-points) on 16 vCPUs (AMD EPYC).", "r²SCAN single point (12 atoms, 486 k-points, spin-polarised): 3.9 min on 16 vCPUs (AMD EPYC).", "Together these used 5.5 vCPU-hours."]}}